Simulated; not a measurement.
{"material": "Ni(001) on HfGeO₄(112) (scheelite structure)", "family": "metal films on oxides and halides", "design": {"metal": "Ni(001)", "substrate": "HfGeO4(112)"}, "interface": "Ni(001) on HfGeO₄(112) (scheelite structure)", "metal_structure": "fcc", "model": "A clean film on a clean face, at 0 K. It is strained to a common cell with at least six of its atoms to a layer, and never to a smaller one or a multiple of that, even where the two lattices match, so it usually meets the face at many different sites. The work of adhesion is the work to part them, or twice the metal's surface energy if that is less. The contact angle follows from it by the Young–Dupré equation.", "method": "r²SCAN+rVV10 with PAW at 450 eV, in the DFT code. The learned potential PET-MAD searched for the face's reconstruction and the film's placing, and DFT relaxed the lowest that it found, with the ceramic's lower half held and the film's outer layers rigid. There is no dipole correction. Each material's crystal and surface energy, and an insulator's band edges, were calculated once beforehand, and aren't among this design's timed runs.", "check_against_measurements": {"summary": "The work of adhesion was compared with published wetting, mostly read at second hand (Harding 1970, Ogino 1973, Li 1992, Gladkikh 2015, and others). Nearly all is of liquid drops, whose works were divided by 0.78, the median ratio of the liquids' measured tensions to the calculated surface energies. On 46 pairs, changes were 0.73 J/m² off, against 0.84 for predicting none, but changes of substrate alone were no better than predicting none, and Fe, Co and Ni on silica came out about 1 J/m² too low. So the least change is supported only for a change of metal. A single contact angle, fitted to all pairs, does better, at 0.60. Pairs that reacted in the laboratory were left out, though some are allowed here, such as Ti on MgO. The angle was not scored, and the height and the barrier are unchecked. Three pairs that were found later, on Y₂O₃ and BaTiO₃, were missed by 0.4 to 0.6 J/m², and leave those figures nearly as they are. Only 16 of the listed crystals were compared, so the rest are unchecked, as are films of Sb, Bi and compounds.", "properties": {"work of adhesion": {"bar": "missed, with an error in a change of 0.73 J/m² where at most 0.45 was allowed, and 73% of signs right where 80% were needed", "least_change_taken_as_resolved": "0.8 J/m²"}}, "failed": {"a work of adhesion's change between two substrates": "an error in a change of 0.68 J/m², against a bar of 0.45 and 0.60 for predicting no change"}}, "warnings": ["The pair was screened for reactions by a potential with no spin, which can miss this metal's."], "caution": "Some of these results are doubtful; see the notes after them.", "work_of_adhesion_J_per_m2": 2.08, "work_to_part_J_per_m2": 2.08, "work_to_part_before_sides_relax_J_per_m2": 2.95, "work_to_part_by_PET_MAD_J_per_m2": 1.76, "given_back_as_sides_relax_J_per_m2": {"film": 0.16, "ceramic": 0.72}, "contact_angle_degrees": 107, "metal_surface_energy_J_per_m2": 2.91, "ceramic_surface_energy_mean_of_both_faces_J_per_m2": 1.83, "first_layer_above_highest_ceramic_atom_angstrom": 1.48, "first_layer_to_nearest_ceramic_atom": {"Ni–O": {"least_angstrom": 1.83, "mean_angstrom": 2.3, "film_atoms": 15, "film_atoms_near_the_least": 10, "near_means_within_angstrom": 0.35}, "Ni–Ge": {"least_angstrom": 2.39, "mean_angstrom": 3.19, "film_atoms": 15, "film_atoms_near_the_least": 3, "near_means_within_angstrom": 0.35}, "Ni–Hf": {"least_angstrom": 2.82, "mean_angstrom": 3.37, "film_atoms": 15, "film_atoms_near_the_least": 6, "near_means_within_angstrom": 0.35}}, "in_the_top_angstrom_of_a_cell_of_the_bare_face": "5 O", "area_angstrom2": 85.8, "film_principal_strains": [0.0216, -0.0681], "angle_as_laid_between_film_shortest_in_plane_bond_and_face_shortest_repeat_degrees": 0.0, "k_mesh": [4, 2, 1], "electron_barrier_with_HSE06_edges_eV": 2.83, "ceramic_HSE06_gap_on_its_mesh_eV": 6.27, "barrier_range_over_the_middle_atoms_eV": 0.83, "barrier_definition": "The bulk's HSE06 conduction edge, lined up on the electrostatic potential at the slab's middle atoms, less the slab's r²SCAN+rVV10 Fermi level. The range is the span of those atoms' line-ups. That span is between single sites of a thin, relaxed slab, and isn't the mean's error. In 173 test designs the innermost atoms alone moved the mean by at most about 0.25 eV.", "bulk_HSE06_and_r2SCAN_edges_seconds_on_16_CPUs": 67, "crystals": ["HfGeO₄ is indexed in I41/a, with a = 4.846 Å, c = 10.479 Å, as DFT relaxed it. It started from the Crystallography Open Database's entry 1001684, which PET-MAD relaxed first."], "structure_relaxed_by_PET_MAD": {"cell_angstrom": [[-6.853, 0.0, 0.0], [0.0, -12.521, 0.0], [0.0, 0.0, 25.882]], "elements": ["O", "O", "O", "O", "O", "O", "O", "O", "Ge", "Ge", "Ge", "Ge", "Hf", "Hf", "Hf", "Hf", "O", "O", "O", "O", "O", "O", "O", "O", "O", "O", "O", "O", "O", "O", "O", "O", "Ge", "Ge", "Hf", "Hf", "Hf", "Hf", "Ge", "Ge", "O", "O", "O", "O", "O", "O", "O", "O", "O", "O", "O", "O", "O", "O", "O", "O", "Ge", "Ge", "Hf", "Hf", "Ge", "Ge", "Hf", "Hf", "O", "O", "O", "O", "O", "O", "O", "O", "Ni", "Ni", "Ni", "Ni", "Ni", "Ni", "Ni", "Ni", "Ni", "Ni", "Ni", "Ni", "Ni", "Ni", "Ni", "Ni", "Ni", "Ni", "Ni", "Ni", "Ni", "Ni", "Ni", "Ni", "Ni", "Ni", "Ni", "Ni", "Ni", "Ni", "Ni", "Ni", "Ni", "Ni", "Ni", "Ni", "Ni", "Ni", "Ni", "Ni", "Ni", "Ni", "Ni", "Ni", "Ni", "Ni", "Ni", "Ni", "Ni", "Ni", "Ni", "Ni", "Ni", "Ni", "Ni", "Ni", "Ni", "Ni", "Ni", "Ni"], "positions_angstrom": [[-4.477, -5.228, 5.5], [-4.477, -11.488, 5.5], [-1.642, -5.016, 5.956], [-1.642, -11.276, 5.956], [-0.134, -0.985, 5.787], [-0.134, -7.245, 5.787], [-3.188, -1.47, 6.148], [-3.188, -7.73, 6.148], [-1.65, -0.558, 6.524], [-1.65, -6.818, 6.524], [-0.171, -3.904, 6.681], [-0.171, -10.164, 6.681], [-5.12, -0.535, 6.543], [-5.12, -6.795, 6.543], [-3.523, -3.851, 6.601], [-3.523, -10.111, 6.601], [-5.503, -2.965, 6.473], [-5.503, -9.225, 6.473], [-1.54, -3.063, 7.36], [-1.54, -9.323, 7.36], [-6.332, -5.266, 7.523], [-6.332, -11.527, 7.523], [-3.671, -5.554, 7.761], [-3.671, -11.814, 7.761], [-1.395, -0.677, 8.318], [-1.395, -6.937, 8.318], [-5.445, -0.961, 8.663], [-5.445, -7.221, 8.663], [-3.692, -3.055, 8.645], [-3.692, -9.315, 8.645], [-6.65, -3.396, 9.286], [-6.65, -9.656, 9.286], [-5.14, -2.496, 9.482], [-5.14, -8.756, 9.482], [-1.713, -2.496, 9.482], [-1.713, -8.756, 9.482], [0.0, -5.626, 9.482], [0.0, -11.886, 9.482], [-3.426, -5.626, 9.482], [-3.426, -11.886, 9.482], [-1.921, -4.693, 9.66], [-1.912, -10.971, 9.669], [-4.925, -5.125, 10.289], [-4.913, -11.385, 10.326], [-3.068, -0.911, 10.298], [-3.077, -7.183, 10.262], [-0.311, -1.137, 10.638], [-0.306, -7.406, 10.609], [-4.768, -2.59, 11.198], [-4.829, -8.812, 11.2], [-2.04, -2.854, 11.605], [-2.055, -9.138, 11.566], [-0.22, -5.009, 11.673], [-0.218, -11.21, 11.77], [-3.187, -5.297, 12.259], [-3.19, -11.616, 12.398], [-1.642, -4.342, 12.656], [-1.66, -10.543, 12.719], [-3.366, -1.314, 12.337], [-3.344, -7.528, 12.292], [-0.011, -1.313, 12.359], [0.025, -7.473, 12.331], [-5.114, -4.385, 12.296], [-5.099, -10.599, 12.338], [-5.36, -0.437, 12.821], [-5.345, -6.551, 12.825], [-1.468, -0.898, 13.33], [-1.494, -7.064, 13.156], [0.339, -2.928, 13.009], [0.357, -9.028, 13.122], [-3.87, -2.966, 13.583], [-3.86, -9.176, 13.379], [-3.87, -9.424, 15.155], [-3.78, -6.892, 15.22], [-3.831, -4.375, 15.008], [-3.827, -1.87, 15.138], [-3.793, -11.898, 15.135], [-1.422, -9.532, 15.033], [-1.33, -6.922, 15.043], [-1.343, -4.421, 14.977], [-1.333, -1.914, 15.092], [-1.313, -11.93, 14.906], [-6.093, -8.47, 14.922], [-5.895, -5.89, 14.743], [-6.109, -3.203, 14.85], [-5.84, -0.613, 14.794], [-5.99, -10.844, 14.937], [-4.877, -10.606, 16.944], [-4.909, -8.089, 16.908], [-4.85, -5.553, 16.87], [-4.91, -3.121, 16.89], [-4.838, -0.612, 16.914], [-2.587, -10.68, 16.825], [-2.596, -8.171, 16.834], [-2.549, -5.618, 16.811], [-2.606, -3.15, 16.823], [-2.543, -0.634, 16.815], [-0.329, -10.616, 16.91], [-0.337, -8.1, 16.904], [-0.263, -5.602, 16.81], [-0.337, -3.113, 16.899], [-0.258, -0.582, 16.824], [-3.73, -9.372, 18.649], [-3.73, -6.868, 18.649], [-3.73, -4.364, 18.649], [-3.73, -1.86, 18.649], [-3.73, -11.877, 18.649], [-1.446, -9.372, 18.649], [-1.446, -6.868, 18.649], [-1.446, -4.364, 18.649], [-1.446, -1.86, 18.649], [-1.446, -11.877, 18.649], [-6.015, -9.372, 18.649], [-6.015, -6.868, 18.649], [-6.015, -4.364, 18.649], [-6.015, -1.86, 18.649], [-6.015, -11.877, 18.649], [-4.872, -10.625, 20.382], [-4.872, -8.12, 20.382], [-4.872, -5.616, 20.382], [-4.872, -3.112, 20.382], [-4.872, -0.608, 20.382], [-2.588, -10.625, 20.382], [-2.588, -8.12, 20.382], [-2.588, -5.616, 20.382], [-2.588, -3.112, 20.382], [-2.588, -0.608, 20.382], [-0.304, -10.625, 20.382], [-0.304, -8.12, 20.382], [-0.304, -5.616, 20.382], [-0.304, -3.112, 20.382], [-0.304, -0.608, 20.382]]}, "structure_relaxed_by_DFT": {"cell_angstrom": [[-6.853, 0.0, 0.0], [0.0, -12.521, 0.0], [0.0, 0.0, 25.882]], "elements": ["O", "O", "O", "O", "O", "O", "O", "O", "Ge", "Ge", "Ge", "Ge", "Hf", "Hf", "Hf", "Hf", "O", "O", "O", "O", "O", "O", "O", "O", "O", "O", "O", "O", "O", "O", "O", "O", "Ge", "Ge", "Hf", "Hf", "Hf", "Hf", "Ge", "Ge", "O", "O", "O", "O", "O", "O", "O", "O", "O", "O", "O", "O", "O", "O", "O", "O", "Ge", "Ge", "Hf", "Hf", "Ge", "Ge", "Hf", "Hf", "O", "O", "O", "O", "O", "O", "O", "O", "Ni", "Ni", "Ni", "Ni", "Ni", "Ni", "Ni", "Ni", "Ni", "Ni", "Ni", "Ni", "Ni", "Ni", "Ni", "Ni", "Ni", "Ni", "Ni", "Ni", "Ni", "Ni", "Ni", "Ni", "Ni", "Ni", "Ni", "Ni", "Ni", "Ni", "Ni", "Ni", "Ni", "Ni", "Ni", "Ni", "Ni", "Ni", "Ni", "Ni", "Ni", "Ni", "Ni", "Ni", "Ni", "Ni", "Ni", "Ni", "Ni", "Ni", "Ni", "Ni", "Ni", "Ni", "Ni", "Ni", "Ni", "Ni", "Ni", "Ni"], "positions_angstrom": [[-4.477, -5.228, 5.5], [-4.477, -11.488, 5.5], [-1.642, -5.016, 5.956], [-1.642, -11.276, 5.956], [-0.134, -0.985, 5.787], [-0.134, -7.245, 5.787], [-3.188, -1.47, 6.148], [-3.188, -7.73, 6.148], [-1.65, -0.558, 6.524], [-1.65, -6.818, 6.524], [-0.171, -3.904, 6.681], [-0.171, -10.164, 6.681], [-5.12, -0.535, 6.543], [-5.12, -6.795, 6.543], [-3.523, -3.851, 6.601], [-3.523, -10.111, 6.601], [-5.503, -2.965, 6.473], [-5.503, -9.225, 6.473], [-1.54, -3.063, 7.36], [-1.54, -9.323, 7.36], [-6.332, -5.266, 7.523], [-6.332, -11.527, 7.523], [-3.671, -5.554, 7.761], [-3.671, -11.814, 7.761], [-1.395, -0.677, 8.318], [-1.395, -6.937, 8.318], [-5.445, -0.961, 8.663], [-5.445, -7.221, 8.663], [-3.692, -3.055, 8.645], [-3.692, -9.315, 8.645], [-6.65, -3.396, 9.286], [-6.65, -9.656, 9.286], [-5.14, -2.496, 9.482], [-5.14, -8.756, 9.482], [-1.713, -2.496, 9.482], [-1.713, -8.756, 9.482], [0.0, -5.626, 9.482], [0.0, -11.886, 9.482], [-3.426, -5.626, 9.482], [-3.426, -11.886, 9.482], [-1.921, -4.692, 9.63], [-1.911, -10.971, 9.639], [-4.924, -5.106, 10.254], [-4.907, -11.366, 10.297], [-3.071, -0.91, 10.28], [-3.084, -7.186, 10.24], [-0.313, -1.135, 10.616], [-0.304, -7.406, 10.589], [-4.762, -2.584, 11.18], [-4.823, -8.808, 11.184], [-2.042, -2.849, 11.586], [-2.063, -9.137, 11.528], [-0.217, -4.981, 11.64], [-0.204, -11.199, 11.722], [-3.198, -5.298, 12.214], [-3.188, -11.614, 12.366], [-1.642, -4.34, 12.674], [-1.644, -10.529, 12.693], [-3.366, -1.312, 12.332], [-3.356, -7.517, 12.281], [-0.001, -1.306, 12.335], [0.024, -7.494, 12.312], [-5.114, -4.368, 12.28], [-5.081, -10.594, 12.335], [-5.36, -0.423, 12.767], [-5.363, -6.551, 12.772], [-1.451, -0.888, 13.316], [-1.494, -7.081, 13.122], [0.356, -2.905, 12.987], [0.373, -9.036, 13.098], [-3.886, -2.956, 13.542], [-3.859, -9.161, 13.355], [-3.868, -9.438, 15.169], [-3.822, -6.922, 15.284], [-3.819, -4.404, 15.04], [-3.818, -1.883, 15.166], [-3.82, -11.925, 15.184], [-1.385, -9.551, 15.064], [-1.35, -6.941, 15.054], [-1.31, -4.446, 15.035], [-1.325, -1.941, 15.099], [-1.317, -11.957, 14.902], [-6.058, -8.39, 14.925], [-5.908, -5.85, 14.754], [-6.073, -3.184, 14.858], [-5.842, -0.615, 14.814], [-5.996, -10.794, 14.99], [-4.864, -10.657, 16.978], [-4.888, -8.159, 16.967], [-4.864, -5.599, 16.91], [-4.882, -3.158, 16.931], [-4.837, -0.648, 16.951], [-2.571, -10.702, 16.845], [-2.58, -8.201, 16.849], [-2.557, -5.644, 16.833], [-2.577, -3.172, 16.847], [-2.548, -0.666, 16.833], [-0.317, -10.674, 16.957], [-0.321, -8.146, 16.93], [-0.274, -5.65, 16.865], [-0.31, -3.153, 16.936], [-0.259, -0.618, 16.863], [-3.721, -9.412, 18.694], [-3.721, -6.908, 18.694], [-3.721, -4.404, 18.694], [-3.721, -1.9, 18.694], [-3.721, -11.916, 18.694], [-1.437, -9.412, 18.694], [-1.437, -6.908, 18.694], [-1.437, -4.404, 18.694], [-1.437, -1.9, 18.694], [-1.437, -11.916, 18.694], [-6.006, -9.412, 18.694], [-6.006, -6.908, 18.694], [-6.006, -4.404, 18.694], [-6.006, -1.9, 18.694], [-6.006, -11.916, 18.694], [-4.863, -10.664, 20.427], [-4.863, -8.16, 20.427], [-4.863, -5.656, 20.427], [-4.863, -3.152, 20.427], [-4.863, -0.648, 20.427], [-2.579, -10.664, 20.427], [-2.579, -8.16, 20.427], [-2.579, -5.656, 20.427], [-2.579, -3.152, 20.427], [-2.579, -0.648, 20.427], [-0.295, -10.664, 20.427], [-0.295, -8.16, 20.427], [-0.295, -5.656, 20.427], [-0.295, -3.152, 20.427], [-0.295, -0.648, 20.427]]}, "notes_on_the_results": {"warnings": ["The first layer's atoms have moved sideways against one another by 0.6 Å in rms, so that layer has turned or rearranged under the rest of the film, and the results are for that structure. In PET-MAD this placing takes 1.76 J/m² to part, against a median of 1.72 for all 16."]}, "run_times": ["search of a film's placings with PET-MAD (132 atoms): 249 s on 16 vCPUs (AMD EPYC).", "r²SCAN+rVV10 relaxation of a slab (132 atoms): 511 s on 60 vCPUs (Intel Xeon).", "r²SCAN+rVV10 relaxation of a slab, 4 runs (60 to 72 atoms): 68 to 901 s each on 16 vCPUs (AMD EPYC, Intel Xeon).", "r²SCAN+rVV10 levels of a slab (132 atoms): 185 s on 60 vCPUs (Intel Xeon)."]}